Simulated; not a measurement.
{"formula": "AgAuHF6", "space_group": "P1", "property": "effective masses", "method": {"name": "r²SCAN without spin–orbit coupling or phonons, as the bare bands' conductivity masses, averaged over each edge's carriers at 300 K", "program": "The DFT code and BoltzTraP2 26.3.1"}, "notes": ["A carrier's mass is the harmonic mean over directions.", "The distance to the next band is the least at one k-point, among the states within 0.1 eV of the edge.", "Spin–orbit coupling on its heavy atoms can change the masses markedly.", "The moments are held in their order, which a real crystal may have lost at 300 K. Another order, even of nearly the same energy, can halve or double a heavy mass.", "Values are capped at 50 mₑ. A heavier mass is only rough, and the interpolation's noise can make it far too light.", "The remaining notes are on the crystal's structure and ground state.", "r²SCAN can choose the wrong magnetic order, or give one to a crystal that really has none."], "caution": "Some of these results are doubtful; see the notes after them.", "values": {"electron_mass_mₑ": 9.8, "electron_masses_by_direction_mₑ": {"along [101]": 3.9, "at 13° from [10−1]": 23, "at 3° from the normal to the ac plane": "over 50"}, "electron_density_of_states_mass_mₑ": 12, "effective_density_of_conduction_states_at_300_K_per_cm3": 1.1e+21, "distance_to_the_next_conduction_band_of_its_spin_eV": 1.45, "hole_mass_mₑ": 7.6, "hole_masses_by_direction_mₑ": {"at 17° from [101]": 4.2, "at 8° from [11−1]": 8.9, "at 25° from [1−10]": 22}, "hole_density_of_states_mass_mₑ": 6.3, "effective_density_of_valence_states_at_300_K_per_cm3": 4e+20, "distance_to_the_next_valence_band_of_its_spin_eV": 0.08}, "structure": {"cell": {"a": 4.77, "b": 4.752, "c": 5.865, "alpha": 107.53, "beta": 97.26, "gamma": 92.25}, "sites": [["Ag", "1a", 0, 0, 0], ["Au", "1a", 0.5273, 0.685, 0.3409], ["H", "1a", 0.4696, 0.1791, 0.8259], ["F", "1a", 0.2951, 0.6951, 0.0422], ["F", "1a", 0.2633, 0.3778, 0.3556], ["F", "1a", 0.275, 0.0807, 0.743], ["F", "1a", 0.7228, 0.2953, 0.9441], ["F", "1a", 0.7975, 0.9891, 0.316], ["F", "1a", 0.7531, 0.6682, 0.6301]], "relaxed_in": "r²SCAN", "starting_structure": "a calculated one from the Alexandria database"}, "ground_state": {"method": "r²SCAN", "program": "dft", "energy_above_hull_meV_per_atom": 35, "magnetic_order": "antiferromagnetic"}, "notes_on_the_results": {"notes": ["Electrons: 3.90 mₑ along [101], 23.1 at 13° from [10−1] and 140 at 3° from the normal to the ac plane, with a harmonic mean of 9.77. Their density-of-states mass, with all bands and valleys, is 12.3 mₑ. At the edge's own wavevector, the next band of its spin lies 1.74 eV higher. Among the states within 0.1 eV of the edge, that vertical distance falls to about 1.45 eV.", "The gap of these bands, 0.89 eV, is well under HSE06's, 2.60, so their edges may be other states than the real ones, or have other shapes.", "The magnetic cell is twice as large as the crystal's primitive cell. That folds the bands, so the next band can be the same one, brought from another wavevector.", "The remaining notes are on the crystal's structure and ground state.", "Without a U, the gap in r²SCAN of a compound with moments on an open d shell can be several times too narrow."], "on_the_method": {"known_error": "We have no test on magnets or on bands as narrow as its electrons' and holes', whose masses depend strongly on the functional, and whose real carriers often hop as small polarons."}}, "run_times": {"this_property": ["r²SCAN single point with band energies, 5 runs (18 atoms, 168 k-points, spin-polarised): from 43 s (bands at 1 k-point) to 2.1 min (bands at 320 k-points) on 16 vCPUs, summing to 5.9 min.", "BoltzTraP2, band interpolation and Boltzmann transport (18 atoms, 8 bands, 394 irreducible k-points): 5 s on 4 vCPUs (Intel Xeon).", "Together these used 94 vCPU-minutes."]}}